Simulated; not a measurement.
{"step": "CH3C(O)2CHC(CH2)O* → CH3C(O)2CHC(CH)O* + H*", "face": "Mo(110)", "about": "Part of a network of reactions for the thermal atomic layer deposition of Mo on itself. The slab was cut from the crystal at rev-vdW-DF2's lattice (a = 3.149 Å), and is 6.7 Å thick, with its lowest 50% of atoms held. In rev-vdW-DF2's tests of this slab with Cl, CO and an adatom, a finer k-mesh than the energies' moved an energy of adsorption by up to 0.03 eV (1.5%), a wider cell (where the site was the same) by 0.02 eV (0.8%), and more held layers by 0.02 eV (0.9%), where the percentages are of those energies' mean size. ", "method": "Plane-wave PAW DFT in our DFT code. rev-vdW-DF2 made the structures and vibrations, from starts that learned potentials proposed, and r²SCAN+rVV10, optB88-vdW and RPBE are single points on those structures. optB88-vdW is close kin to rev-vdW-DF2, so their agreement shows little, and RPBE has no dispersion, so it binds large fragments too weakly. A star marks what is adsorbed. Each fragment is alone in its cell on a clean face, where a film that grows is crowded and rough. Energies are electronic, with no zero-point energy unless they say so. The slab is Mo64, with its lowest 32 atoms held, in a cell of 1.12 nm² by 25 Å, with a dipole correction. Its k-mesh is 2×2 shifted for structures and 3×3 for energies, which are extrapolated from a Gaussian smearing of 0.2 eV. Each energy had a search for lower electronic states. rev-vdW-DF2's also tested for a magnet, and the other methods have spin only where it found one. Wavenumbers are with the slab held still, so by the reduced mass the stretch of a bond to one of its atoms is too low, by up to about half where that atom is much the lighter. Reactants and products are each at their lowest found, and apart, from runs that aren't among those timed here. Atoms count as bonded within 1.22 times the sum of their covalent radii plus 0.1 Å, and hollows of different stacking aren't told apart.", "search": "The learned potential PET-MAD began 18 scans and 40 guesses with the bonds half made, and refined the lowest, which it also tried at 24 other places. Another learned potential climbed from 32 copies of the lowest tops. DFT tried 2 of the lowest paths, and a lower one may exist. Moves between sites and conformers are taken to be faster than the step. One calculator jumped between all these structures, which is the likely cause of any warning on its trajectory's energy.", "known_errors": ["Against 15 barriers of small molecules on Ru, Rh, Ir and NiAl, derived from measurements (three are those of functionals that match molecular beams, one of them RPBE), the mean absolute error was 0.41 eV (46% of the mean size) in rev-vdW-DF2, 0.50 (55%) in r²SCAN+rVV10, 0.35 (39%) in optB88-vdW and 0.16 (18%) in RPBE. On average rev-vdW-DF2 put the 7 from the gas 0.56 eV (77%) too low, the 5 splittings on the surface 0.29 eV (31%) too low and the 3 recombinations 0.28 eV (22%) too high. In rev-vdW-DF2, 29 differences between them of over 0.2 eV (0.87 on average) were 58% off, and 86% had the right sign. So rev-vdW-DF2 missed our pass mark (0.2 eV and 25%, with differences under 50% off and 85% right in sign). RPBE met it. Trends between faces are barely tested. No measured case had a halogen, a precursor or a large ligand, or was on Mo or a silicide.", "A random 162 steps were searched again on PET-MAD alone, about three times as hard and from another seed. In rev-vdW-DF2 its top was over 0.1 eV lower (about 14% of a typical barrier) in 24, and that much higher in 11. Only 10 of the lower ones were converged saddles that lead to the products, and those were at most 0.5 eV lower.", "As a test of the program alone, VASP made r²SCAN+rVV10 single points on the same structures for 1099 steps of smaller fragments without spin. Its barriers differed from our DFT code's by a mean 0.004 eV (0.6% of their mean size), and by at most 0.03."], "outcome": "The top is a saddle that was converged on DFT's forces, with a negative curvature along its mode. DFT relaxations from its two sides gave the structures before and after it. Those could stop at 0.05 eV/Å, so either may be a shelf and no true minimum.", "top_above_the_reactants_eV": {"rev-vdW-DF2": 0.72, "r²SCAN+rVV10": 0.77, "optB88-vdW": 0.79, "RPBE": 0.77, "range": "0.07 eV, 9% of their mean size (0.07 eV without RPBE)"}, "reaction_energy_eV": {"rev-vdW-DF2": -0.25, "r²SCAN+rVV10": -0.2, "optB88-vdW": -0.18, "RPBE": -0.23, "range": "0.07 eV, 33% of their mean size (0.07 eV without RPBE)", "signs": "agree"}, "rates": {"about": "By transition-state theory, at kT/h over the highest in free energy of the top and the two sides, with no tunnelling, diffusion or count of equivalent paths. Where two fragments meet, a constant is per site, and is to be multiplied by both coverages. The adsorbate's atoms vibrate harmonically on a rigid slab, with imaginary modes and those under 50 cm⁻¹ raised to that, which understates the entropy of what is loosely bound.", "°C": [200, 300, 400], "forward": {"rev-vdW-DF2_zero_point_change_to_the_top_eV": -0.16, "rev-vdW-DF2_prefactor_over_the_top_at_300_°C_per_s": "6.5e+12", "log10_rate_constant_per_s": {"rev-vdW-DF2": [6.8, 7.9, 8.7], "r²SCAN+rVV10": [6.2, 7.4, 8.3], "optB88-vdW": [6.0, 7.3, 8.1], "RPBE": [6.2, 7.4, 8.3], "range": [0.8, 0.6, 0.6], "range_without_RPBE": [0.8, 0.6, 0.6]}}, "backward": {"rev-vdW-DF2_zero_point_change_to_the_top_eV": 0.02, "rev-vdW-DF2_prefactor_over_the_top_at_300_°C_per_s": "8.5e+12", "log10_rate_constant_per_s": {"rev-vdW-DF2": [2.5, 4.3, 5.6], "r²SCAN+rVV10": [2.3, 4.2, 5.5], "optB88-vdW": [2.5, 4.3, 5.6], "RPBE": [2.0, 4.0, 5.3], "range": [0.5, 0.3, 0.3], "range_without_RPBE": [0.2, 0.1, 0.1]}}}, "in_rev-vdW-DF2": {"apart": {"CH3C(O)2CHC(CH2)O*": "C to 2 Mo; C to 1 Mo (×2); O to 2 Mo (×3)", "CH3C(O)2CHC(CH)O*": "C to 3 Mo; C to 2 Mo; O to 2 Mo (×3); C to 1 Mo", "H*": "H to 3 Mo"}, "along_the_path": {"before": {"eV_against_the_top_on_the_structures_mesh": -0.7, "parting_C1–H2_Å": 1.12, "bonded": "C to 2 Mo; C to 1 Mo (×2); O to 2 Mo (×3)"}, "top": {"eV_against_the_top_on_the_structures_mesh": 0.0, "parting_C1–H2_Å": 1.62, "bonded": "C to 2 Mo; H to 1 Mo; C to 1 Mo (×2); O to 2 Mo (×3)"}, "after": {"eV_against_the_top_on_the_structures_mesh": -0.72, "parting_C1–H2_Å": 2.74, "bonded": "C to 2 Mo (×2); H to 3 Mo; C to 1 Mo; O to 2 Mo (×3)"}}, "at_the_top": {"bonds_to_the_slab_Å": {"C1–Mo(s)": [2.22, 2.26], "H2–Mo(s)": [1.84], "C4–Mo(s)": [2.25], "O5–Mo(s)": [2.13, 2.17], "C6–Mo(s)": [2.41], "O13–Mo(s)": [2.08, 2.26], "O14–Mo(s)": [2.12, 2.14]}, "own_bonds_Å": {"C1–C4": 1.45, "C4–O5": 1.38, "C4–C6": 1.45, "C6–C8": 1.54, "C8–C9": 1.51, "C8–O13": 1.47, "C8–O14": 1.43}, "bader_charge_e": -2.59, "bader_charges_e": {"C1": -0.45, "C4": 0.4, "O5": -1.08, "C6": -0.24, "C8": 0.86, "C9": 0.04, "O13": -1.06, "O14": -1.07}, "work_function_eV": {"clean": 4.84, "with_it": 4.22}, "d_band_centre_of_the_bonded_atoms_when_clean_eV": -0.21, "largest_move_of_a_slab_atom_Å": 0.21, "wavenumbers_cm-1": "1077i 125 155 183 208 225 245 299 352 368 407 423 461 482 491 574 598 611 656 674 737 773 779 836 852 917 1019 1041 1086 1148 1179 1206 1351 1352 1424 1427 1513 2956 2993 3031 3035 3037", "structure_Å": "C1 0.00 0.00 1.84; H2 -0.64 -1.46 1.56; H3 0.80 0.15 2.57; C4 -1.25 0.70 2.02; O5 -2.42 0.04 1.70; C6 -1.30 2.14 2.15; H7 -0.45 2.57 2.70; C8 -2.59 2.95 2.37; C9 -2.90 3.22 3.82; H10 -3.07 2.26 4.34; H11 -3.81 3.83 3.89; H12 -2.07 3.74 4.30; O13 -2.45 4.23 1.65; O14 -3.73 2.39 1.71; Mo(s) 0.50 -1.32 0.13; Mo(s) -0.35 1.38 0.08; Mo(s) -2.23 -1.34 0.05; Mo(s) -3.28 1.12 0.08; Mo(s) -4.12 3.82 0.17; Mo(s) -1.20 3.87 0.03"}}, "run_times": ["a search for a fragment's poses with the learned potential PET-MAD (78 atoms): 693 s on 16 vCPUs (Intel Xeon).", "a search for a step's saddles with the learned potential PET-MAD (78 atoms): 586 s on 16 vCPUs (AMD EPYC).", "rev-vdW-DF2 search for a saddle and its ends in our DFT code, with the learned potential PET-MAD choosing the steps (78 atoms): 672 s on 16 vCPUs (AMD EPYC).", "rev-vdW-DF2 relaxation of a slab in our DFT code (64 atoms): 29 s on 16 vCPUs (AMD EPYC).", "rev-vdW-DF2 single point on a slab in our DFT code, with a search for lower electronic states, 3 runs (64 to 78 atoms): 20 to 425 s each on 16 vCPUs (AMD EPYC).", "r²SCAN+rVV10 single point on a slab in our DFT code, with a search for lower electronic states, 2 runs (64 to 78 atoms): 161 to 166 s each on 16 vCPUs (AMD EPYC).", "optB88-vdW single point on a slab in our DFT code, with a search for lower electronic states, 2 runs (64 to 78 atoms): 41 to 83 s each on 16 vCPUs (AMD EPYC, Intel Xeon).", "RPBE single point on a slab in our DFT code, with a search for lower electronic states, 2 runs (64 to 78 atoms): 45 to 48 s each on 16 vCPUs (AMD EPYC).", "searches for saddles and their ends with a learned potential, and not DFT (78 atoms): 6 s on one shared H100.", "rev-vdW-DF2 force constants of an adsorbate by finite differences in our DFT code, 3 runs (78 atoms): 384 to 1,624 s each on 16 vCPUs (AMD EPYC, Intel Xeon)."]}